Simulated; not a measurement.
{"formula": "TiSnTe6", "space_group": "C2/m", "property": "Bader charges", "method": {"name": "r²SCAN+rVV10, with Bader's analysis of the density", "program": "our DFT code", "known_error": "In our tests on over 100 crystals, our DFT code's and VASP's mean charges of an element differed by 0.01 e in the median, and by about 0.3 e at most, in perchlorates, where our DFT code's match a calculation with all the electrons."}, "notes": ["Sites are numbered by element in the order of the structure's list, and are given only where an element's atoms differ by 0.05 e or more.", "A Bader charge is not an oxidation state: in a salt it's usually smaller, and in an alloy it also counts how the atoms share the space.", "Our own script averages the atoms' charges, and gives any maximum of the density on a bond between two like atoms of a non-metal or metalloid to those atoms.", "The values leave out spin–orbit coupling."], "caution": "The crystal's structure or ground state is in some doubt; see the notes after the results.", "structure": {"cell": {"a": 14.401, "b": 3.962, "c": 18.115, "beta": 105.63}, "sites": [["Ti", "4i", 0.2387, 0, 0.2513], ["Sn", "4i", 0.217, 0, 0.4012], ["Te", "4i", 0.0914, 0, 0.1118], ["Te", "4i", 0.1256, 0, 0.6645], ["Te", "4i", 0.1827, 0, 0.8264], ["Te", "4i", 0.3459, 0, 0.9827], ["Te", "4i", 0.3844, 0, 0.5361], ["Te", "4i", 0.4123, 0, 0.755]], "relaxed_in": "r²SCAN+rVV10", "starting_structure": "a calculated one from the Open Quantum Materials Database"}, "values": {"mean_charges_e": {"Ti": 1.43, "Sn": 0.55, "Te": -0.33}, "charges_of_unlike_sites_e": {"Te1": 0.05, "Te2": -0.52, "Te3": -0.29, "Te4": -0.15, "Te5": -0.49, "Te6": -0.56}, "mean_basin_volumes_Å3": {"Ti": 11.0, "Sn": 23.4, "Te": 35.7}}, "ground_state": {"method": "r²SCAN+rVV10", "program": "our DFT code", "energy_above_hull_meV_per_atom": 9, "magnetic_order": "none"}, "notes_on_the_results": {"notes": ["The remaining notes are on the crystal's structure and ground state.", "In r²SCAN+rVV10, a gap as narrow as this crystal's is often half the real one, or less."]}, "run_times": {"this_property": ["Our DFT code, r²SCAN+rVV10 single point with Bader charges (16 atoms, 90 k-points): 25 s on 16 vCPUs (AMD EPYC)."]}}